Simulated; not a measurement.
{"formula": "Ru2Pt3", "space_group": "R-3m", "property": "Mössbauer parameters", "of": {"nucleus": "99Ru"}, "method": {"name": "r²SCAN", "program": "dft", "known_error": "In our tests its isomer shifts missed 11 measured ones by 0.06 mm/s on average, of a range of 1.9."}, "notes": ["The parameters are for atoms at rest. Velocities are for the γ ray of 89.4 keV. The coupling is eQVzz, for the excited level's tabulated quadrupole moment Q of +231 mb (Stone, IAEA, INDC(NDS)-0833, 2021).", "The isomer shift is against Ru metal, from the density at the nucleus by a straight line that is fitted to the measured shifts of 11 sites. Four of those are complex ions, which we calculated in salts of our own choice. We haven't compared this nucleus's calculated couplings with measured ones.", "Spin–orbit coupling is left out, which can move the gradients at and beside Pt. In our tests it moved some heavy elements' by next to nothing, and Bi's in Bi₂Se₃ by over half."], "values": {"sites": {"Ru": {"isomer_shift_mm_per_s": -0.06, "quadrupole_coupling_mm_per_s": 0.04, "Vzz_1e21_V_per_m2": 0.53, "asymmetry": 0, "Vzz_axis": "along c"}}}, "structure": {"cell": {"a": 2.724, "c": 34.09}, "sites": [["Ru", "6c", 0, 0, 0.1966], ["Pt", "3a", 0, 0, 0], ["Pt", "6c", 0, 0, 0.4034]], "relaxed_in": "r²SCAN", "starting_structure": "a calculated one from the Alexandria database"}, "ground_state": {"method": "r²SCAN", "program": "dft", "energy_above_hull_meV_per_atom": 18, "magnetic_order": "none"}, "notes_on_the_results": {"notes": ["By Löwdin's projections, Ru's d orbitals hold 7.15 electrons, and dxy + dx²−y² − (dxz + dyz)/2 − dz² is +0.07, with z along the axis of Vzz. These counts move charge from anions to cations, so they compare only between sites with like neighbours, and to about 0.03 electron. A positive imbalance makes Vzz more positive, but uneven p orbitals, which aren't counted, often outweigh it."]}, "run_times": {"this_property": ["r²SCAN single point with electric field gradients (5 atoms, 5,400 k-points): 11 s on 16 vCPUs (AMD EPYC).", "r²SCAN single point with electric field gradients (5 atoms, 2,738 k-points): 18 s on 4 vCPUs (AMD EPYC).", "r²SCAN single point (5 atoms, 1,568 k-points): 16 s on 4 vCPUs (AMD EPYC).", "Together these used 5.2 vCPU-minutes."]}}